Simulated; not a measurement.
{"formula": "AgInTeS", "space_group": "Cc", "property": "piezoelectric response", "method": {"name": "r²SCAN+rVV10, from the Berry phases and stresses of strained cells, the Born charges and the vibrations at Γ, at 0 K, with the response to a field in r²SCAN", "program": "dft", "known_error": "In our tests of r²SCAN on three crystals like wurtzite, d₃₃ was 2 to 20% from the measured one, and a soft crystal's coefficients, or those whose electrons' and atoms' parts largely cancel, can be much further off."}, "notes": ["The coefficients are the independent ones of one domain, in Voigt's notation, with x along a and y in the plane of a and b. e is for a held strain, and d for a free crystal.", "The values leave out spin–orbit coupling.", "The remaining notes are on the crystal's structure and ground state.", "r²SCAN+rVV10 puts Cu's and Ag's filled d levels too high, so such a compound's gap is typically 0.6 to 1.1 eV too narrow, and can close."], "values": {"largest_longitudinal_e_C_per_m2": 0.27, "largest_longitudinal_d_pC_per_N": 6.4, "largest_shear_d_pC_per_N": 13.5, "size_of_hydrostatic_d_pC_per_N": 1.1, "largest_longitudinal_g_mV_m_per_N": 61.6, "largest_thickness_coupling_k2_percent": 0.9, "largest_shear_thickness_coupling_k2_percent": 3.0, "largest_clamped_film_e31f_C_per_m2": 0.32, "largest_harvesting_figure_GPa": 1.0, "e_C_per_m2": {"e11": -0.03, "e12": 0.07, "e13": 0.05, "e15": -0.23, "e24": 0.24, "e26": 0.05, "e31": -0.05, "e32": 0.16, "e33": 0.06, "e35": 0.08}, "d_pC_per_N": {"d11": -2.4, "d12": 1.9, "d13": 0.8, "d15": -11.9, "d24": 11.5, "d26": 7.2, "d31": -2.5, "d32": 2.7, "d33": 0.8, "d35": 3.2}, "elastic_constants_GPa": {"C11": 68.6, "C12": 34.9, "C13": 44.1, "C22": 73.2, "C23": 47.3, "C33": 60.9, "C44": 21.7, "C55": 20.6, "C66": 8.8, "C15": -2.7, "C25": 2.0, "C35": -1.5, "C46": -1.2}}, "structure": {"cell": {"a": 8.691, "b": 8.729, "c": 7.32, "beta": 124.99}, "sites": [["Ag", "4a", 0, 0.1568, 0], ["In", "4a", 0.0345, 0.3861, 0.5001], ["Te", "4a", 0.1433, 0.1172, 0.7469], ["S", "4a", 0.1464, 0.3856, 0.2531]], "relaxed_in": "r²SCAN+rVV10", "starting_structure": "a calculated one from the Open Quantum Materials Database"}, "ground_state": {"method": "r²SCAN+rVV10", "program": "dft", "energy_above_hull_meV_per_atom": 34, "magnetic_order": "none"}, "notes_on_the_results": {"notes": ["The longitudinal e is largest in size along (x, y, z) = (0.12, 0.79, 0.60), at +0.27 C/m². Of that, −0.63 comes from the electrons with the atoms held, and +0.90 from the atoms' shifts.", "A plate's most nearly longitudinal thickness vibration has a coupling k² of up to 0.9%, with the plate's normal along (x, y, z) = (0.14, 0.80, 0.58). Along it, the static permittivity with the cell held is 11.4, and the stiffness against stretching is 79 GPa. A shear thickness vibration's k² is up to 3.0%, with the normal along (x, y, z) = (−0.99, 0.00, 0.13). Its motion is along (x, y, z) = (0.22, 0.00, 0.98), with an e of 0.24 C/m² in size and a stiffness at zero field of 19.2 GPa. The static permittivity along that normal is 10.8.", "In a film that its substrate holds in the plane, the transverse coefficient e₃₁,f, which is the charge on its faces for a stretch in the plane, is up to 0.32 C/m² in size, with the film's normal along (x, y, z) = (−0.73, 0.00, 0.68). With that normal, e₃₁,f is +0.32 C/m² for a stretch along (x, y, z) = (0.68, 0.00, 0.73), against +0.18 for one across that. Of the +0.32, −0.49 comes from the electrons with the atoms held, and +0.81 from the atoms' shifts. The harvesting figure e₃₁,f²/ε is up to 1.0 GPa, with the normal along (x, y, z) = (−0.74, 0.00, 0.68), where the film's relative permittivity is 11.2.", "In size, the largest longitudinal d is 6.4 pC/N, along (x, y, z) = (0.20, 0.81, 0.54). The largest voltage coefficient g of a plate with electrodes on its faces, which is d over the free crystal's permittivity, both along its normal, is 61.6 mV m/N, along (x, y, z) = (0.20, 0.82, 0.53). The largest shear coefficient of any cut is 13.5 pC/N in size, with the field along b, and the shear in a plane that contains the field. The hydrostatic coefficient, which is the polarisation that an equal pressure on all sides gives, is 1.1 pC/N in size."]}, "run_times": {"this_property": ["r²SCAN+rVV10 finite-difference Γ-point phonons with their ground state (8 atoms, 180 k-points): 2.7 min on 16 vCPUs (AMD EPYC).", "r²SCAN DFPT permittivity and Born charges with their ground state (8 atoms, 180 k-points, further k-points of its own for the field's response): 2.2 min on 16 vCPUs (AMD EPYC).", "r²SCAN+rVV10 single point with Berry-phase polarisation, 9 runs (8 atoms, 448 k-points): 40 to 86 s each on 16 vCPUs (AMD EPYC), summing to 9.5 min.", "Together these used 3.8 vCPU-hours."]}}